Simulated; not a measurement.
{"formula": "LiTiO(PO4)", "space_group": "Pnma", "property": "surface energy and band edges", "of": {"face": "(0 0 1)", "termination": "half a plane of O, with Ti at 0.24 Å, O at 0.72 Å, P at 0.91 Å, O at 1.73 Å, Li2O2 at 1.84 Å, O at 1.94 Å, P at 2.77 Å, O at 2.96 Å, Ti at 3.43 Å and 4 O at 3.65 Å beneath it as cut"}, "method": {"name": "r²SCAN on a slab, with HSE06 for the band edges that are marked so", "program": "dft", "known_error": "In our tests on ten faces, ionisation energies were on average 0.4 eV off in HSE06 and 0.8 in r²SCAN, and up to 1.1 and 1.7 too low (MgO), and seven faces' affinities 0.3 and 0.4 eV off on average, and up to 0.9 and 1.2; the surface energy is untested."}, "notes": ["The cut leaves half of one plane on each side, and a face that ends in a whole plane can have very different values.", "The slab is bare and stoichiometric. A learned potential (PET-OMat) chose its cut and starting positions, from which r²SCAN relaxed it, with its middle held. A reconstruction may have been missed.", "The remaining notes are on the crystal's structure and ground state.", "In a wide-gap oxide of Ti, V, Nb, Ta, Mo or W, the gap in r²SCAN is typically 0 to 15% below the measured edge of absorption, by our tests."], "structure": {"cell": {"a": 7.377, "b": 6.385, "c": 7.244}, "sites": [["Li", "4a", 0, 0, 0], ["Ti", "4c", 0.1654, 0.25, 0.2796], ["P", "4c", 0.374, 0.25, 0.8714], ["O", "4c", 0.0489, 0.25, 0.5141], ["O", "4c", 0.206, 0.25, 0.9984], ["O", "4c", 0.3889, 0.25, 0.3456], ["O", "8d", 0.1282, 0.5563, 0.2464]], "relaxed_in": "r²SCAN", "starting_structure": "a measured one from the Crystallography Open Database", "slab": {"atoms": 96, "thickness_A": 21.7, "surface_cell": {"a": 6.38, "b": 7.38, "gamma": 90.0}}}, "values": {"surface_energy_J_per_m2": 0.68, "ionisation_energy_eV": 6.89, "electron_affinity_eV": 3.22, "ionisation_energy_hse06_eV": 7.67, "electron_affinity_hse06_eV": 2.58, "gap_at_face_eV": 3.66, "tensile_surface_stress_averaged_over_directions_N_per_m": 1.1, "outer_atoms_move_out_from_slab_middle_A": {"O": 0.01}}, "ground_state": {"method": "r²SCAN", "program": "dft", "energy_above_hull_meV_per_atom": 0, "magnetic_order": "none"}, "notes_on_the_results": {"notes": ["The cut breaks 8.5 Li–O (2.05 Å) and 8.5 Ti–O (2.06 to 2.23 Å) bonds per nm², for the two new faces together."]}, "run_times": {"this_property": ["The learned potential PET-OMat, first guess at the structure, which DFT may not use (32 atoms): 14 s on 4 vCPUs (AMD EPYC).", "The learned potential PET-OMat, screening and relaxations of candidate slabs, 5 runs: from 4.1 min (at most 128 atoms, 1 face) to 16 min (at most 128 atoms, 12 faces) on 16 vCPUs (Intel Xeon), summing to 34 min.", "r²SCAN relaxation in a fixed cell, 6 runs (9 k-points, cell with vacuum): from 36 s (64 atoms, 11 steps) to 66 s (64 atoms, 7 steps) on 16 vCPUs, summing to 4.8 min.", "r²SCAN single point, 9 runs: from 11 s (64 atoms, 9 k-points, cell with vacuum) to 8.4 min (96 atoms, 54 k-points, cell with vacuum) on 16 vCPUs, summing to 16 min.", "r²SCAN single point, 7 runs: from 18 s (32 atoms, 48 k-points) to 65 s (64 atoms, 4 k-points, cell with vacuum) on 4 vCPUs (Intel Xeon), summing to 4.2 min.", "r²SCAN single point with band energies, 3 runs (96 atoms, bands at 16 k-points, cell with vacuum): from 91 s (9 k-points) to 3.0 min (12 k-points) on 16 vCPUs (Intel Xeon), summing to 7.0 min.", "r²SCAN single point with band energies, 2 runs (32 atoms, bands at 1 k-point): 15 s (3×3×3 k-mesh) and 20 s (36 k-points) on 4 vCPUs (Intel Xeon).", "HSE06 single point with band energies (32 atoms, 3×3×3 k-mesh, bands at 2 k-points): 35 s on 16 vCPUs (Intel Xeon).", "HSE06 single point, 3 runs (64 atoms, 4 k-points, cell with vacuum): 44 s to 1.9 min each on 16 vCPUs, summing to 3.8 min.", "Together these used 18 vCPU-hours.", "These runs were for 4 cuts of its faces together."]}}